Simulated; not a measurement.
{"formula": "TlMnICl2", "space_group": "P2_1/m", "property": "relaxed structure and formation energy", "method": {"name": "r²SCAN+U+rVV10 (U = 1.7 eV on Mn)", "program": "our DFT code", "known_error": "On oxides and halides with a U in our tests, it missed measured formation enthalpies by 0.03 eV per atom and volumes by 2% on average. Its competing phases and elements may have used any of our builds. Put on one zero, their energies agreed within 0.13 meV per atom in nine of ten, but about one magnetic run in fifty ended in another state."}, "notes": ["A learned potential took the relaxation's first steps, and DFT finished it. No distortion of lower symmetry was looked for, except any that an order of spins or orbitals brings, so the crystal may be unstable against one.", "The values with spin–orbit coupling rest on a further run, with no atom moved and the spins started along c. All the others leave it out. In our tests on six compounds, our DFT code and VASP differed by 0.01 eV per atom on average in the coupling's effect on the formation energy.", "The hull is built from a list of measured and predicted phases of these elements, in the same method. Most of those were relaxed by a learned potential and then loosely by DFT, which in a few left the potential's cell as it was.", "The energies of the metals with a U, and of O₂, F₂ and Cl₂, each have a shift that is fitted to measured formation enthalpies.", "A label such as Cl1 counts that element's sites, in the structure's order.", "The formation energy is relative to hcp Tl, Mn's fitted energy, solid I₂ and Cl₂'s fitted energy.", "Our list of phases has no other structure of this formula, so none was compared.", "Its gap is called direct or indirect in the zone of the magnetic cell, which is twice as large as the crystal's primitive cell and folds its bands.", "In our tests on five chlorides and bromides, the gap in r²SCAN with a U was up to 1.5 eV too narrow.", "With spin–orbit coupling a gap in r²SCAN+U+rVV10 is usually too narrow, so it needn't be nearer the real one than the gap without.", "r²SCAN+U+rVV10 can choose the wrong magnetic order, or give one to a crystal that really has none."], "caution": "Some of these results are doubtful; see the notes after them.", "structure": {"cell": {"a": 8.469, "b": 5.193, "c": 7.205, "beta": 92.75}, "sites": [["Tl", "2e", 0.1581, 0.25, 0.2693], ["Mn", "2e", 0.4478, 0.25, 0.8055], ["I", "2e", 0.1264, 0.25, 0.7542], ["Cl", "2e", 0.5342, 0.25, 0.1368], ["Cl", "2e", 0.656, 0.25, 0.6051]], "relaxed_in": "r²SCAN+U+rVV10 (U = 1.7 eV on Mn)", "before_relaxation": {"source": "a calculated one from the Alexandria database", "space_group": "P2_1/m", "cell": {"a": 8.126, "b": 5.357, "c": 9.052, "beta": 103.36}, "sites": [["Tl", "2e", 0.2178, 0.25, 0.3799], ["Mn", "2e", 0.4266, 0.25, 0.847], ["I", "2e", 0.0904, 0.25, 0.7292], ["Cl", "2e", 0.5367, 0.25, 0.1173], ["Cl", "2e", 0.5717, 0.25, 0.6529]]}}, "values": {"formation_energy_eV_per_atom": -1.191, "energy_above_hull_meV_per_atom": 79, "band_gap_eV": 3.63, "gap_is_direct": false, "least_direct_gap_eV": 3.73, "density_g_per_cm3": 4.8, "volume_Å3_per_atom": 31.65, "magnetic_order": "antiferromagnetic", "kind_of_order_is_decided_in_this_method": true, "net_moment_μB_per_formula_unit": 0.0, "formation_energy_with_spin_orbit_eV_per_atom": -1.152, "band_gap_with_spin_orbit_eV": 3.25, "dimensions_of_bonding": 3, "is_polar": false, "nearest_neighbours_Å": {"Mn–Cl": 2.33, "Mn–I": 2.73, "Tl–Cl": 3.15}, "neighbours": {"Tl": "3 Cl (2 at 3.15 and 1 at 3.37 Å) and 4 I (1 at 3.52, 2 at 3.54 and 1 at 3.71 Å)", "Mn": "4 Cl (1 at 2.33, 1 at 2.46 and 2 at 2.63 Å) and 1 I at 2.73 Å [MnCl₄I trigonal bipyramid]", "I": "1 Mn at 2.73 Å and 4 Tl (1 at 3.52, 2 at 3.54 and 1 at 3.71 Å)", "Cl1": "3 Mn (1 at 2.46 and 2 at 2.63 Å) and 1 Tl at 3.37 Å", "Cl2": "1 Mn at 2.33 Å and 2 Tl at 3.15 Å"}, "shortest_distances_of_other_pairs_Å": {"Mn–Mn": 3.89}, "lowest_mixture_of_other_formulas": [{"formula": "MnCl2", "space_group": "R-3m", "share_of_atoms": 0.6, "formation_energy_eV_per_atom": -1.635, "structure_is_from": "the Materials Project"}, {"formula": "TlI", "space_group": "Cmcm", "share_of_atoms": 0.4, "formation_energy_eV_per_atom": -0.724, "structure_is_from": "the Materials Project"}], "energy_above_that_mixture_meV_per_atom": 79}, "notes_on_the_results": {"notes": ["The crystal's relaxation moved far from the starting structure.", "Through its 4 I and 3 Cl, Tl shares edges with 6 Tl and 3 Mn, and corners with 2 Tl and 3 Mn. Through its 1 I and 4 Cl, Mn shares edges with 3 Tl and 2 Mn, and corners with 3 Tl and 2 Mn (Mn–Cl–Mn 161°).", "In its magnetic order, a distortion shifts atoms by up to 0.01 Å, which is averaged out in the structure that is given.", "Occupations of the d shells' natural orbitals, out of 1 for each spin, with U = 1.7 eV on Mn: Mn, majority 1.00 × 4, 0.99 and minority 0.09, 0.07, 0.06, 0.03, 0.02."]}, "run_times": {"relaxation_and_ground_state": ["The learned potential PET-OMat, first guess at the structure, which DFT may not use (10 atoms): 7 s on 4 vCPUs (Intel Xeon).", "Our DFT code, r²SCAN+U+rVV10 single point, 7 runs (10 atoms, spin-polarised): from 9 s (36 k-points, light settings) to 20 s (32 k-points, light settings) on 4 vCPUs (Intel Xeon), summing to 1.8 min.", "Our DFT code, r²SCAN+U+rVV10 single point, 18 runs (spin-polarised, light settings): from 5 s (20 atoms, 18 k-points) to 30 s (20 atoms, 40 k-points) on 16 vCPUs, summing to 3.9 min.", "Our DFT code, r²SCAN+U+rVV10 relaxation, 5 runs (spin-polarised): from 10 s (10 atoms, 32 k-points, 2 steps) to 69 s (20 atoms, 72 k-points, 4 steps) on 16 vCPUs (Intel Xeon), summing to 2.7 min.", "Our DFT code, r²SCAN+U+rVV10 single point with band energies, 6 runs (20 atoms, spin-polarised): from 52 s (12 k-points, bands at 15 k-points) to 92 s (72 k-points, bands at 60 k-points) on 16 vCPUs (Intel Xeon), summing to 7.6 min.", "Our DFT code, r²SCAN+U+rVV10+SOC single point with band energies, 2 runs (20 atoms, 12 k-points): 52 s (bands at 15 k-points) and 89 s (with a search for the band edges over many further k-points) on 16 vCPUs (Intel Xeon).", "Together these used 4.5 vCPU-hours."]}}